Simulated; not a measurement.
{"formula": "TiCu4ZnIn2", "space_group": "P4/mmm", "property": "relaxed structure and formation energy", "method": {"name": "r²SCAN", "program": "dft", "known_error": "On alloys and other crystals with few anions or none in our tests, it missed measured formation enthalpies by 0.05 eV per atom and volumes by 1.5% on average. Its competing phases and elements may have used any of our builds. Put on one zero, their energies agreed within 0.13 meV per atom in nine of ten, but about one magnetic run in fifty ended in another state."}, "notes": ["A learned potential took the relaxation's first steps, and DFT finished it. No distortion of lower symmetry was looked for, except any that an order of spins or orbitals brings, so the crystal may be unstable against one.", "The hull is built from a list of measured and predicted phases of these elements, in the same method. Most of those were relaxed by a learned potential and then loosely by DFT, which in a few left the potential's cell as it was.", "In our tests the cohesive energies of 22 transition metals missed by 0.4 eV per atom on average, and a compound carries its elements' errors in proportion.", "The states at the Fermi level are averaged over about 0.1 eV.", "A label such as In1 counts that element's sites, in the structure's order.", "Our list of phases has no other structure of this formula, so none was compared."], "caution": "Some of these results are doubtful; see the notes after them.", "values": {"formation_energy_eV_per_atom": -0.066, "energy_above_hull_meV_per_atom": 72, "cohesive_energy_eV_per_atom": 3.38, "band_gap_eV": 0.0, "states_at_fermi_level_per_eV_per_atom": 0.3, "unenhanced_sommerfeld_coefficient_mJ_per_K2_per_mol_of_atoms": 0.7, "density_g_per_cm3": 8.35, "volume_Å3_per_atom": 14.84, "magnetic_order": "antiferromagnetic", "kind_of_order_is_decided_in_this_method": true, "net_moment_μB_per_formula_unit": 0.0, "dimensions_of_bonding": 3, "is_polar": false, "nearest_neighbours_Å": {"Cu–In": 2.66, "Cu–Zn": 2.66, "Ti–Cu": 2.72}, "neighbours": {"Ti": "8 Cu at 2.72 Å and 4 In at 2.97 Å", "Cu": "2 Zn at 2.66 Å, 4 In (2 at 2.66 and 2 at 2.72 Å), 2 Ti at 2.72 Å and 4 Cu at 2.97 Å", "Zn": "8 Cu at 2.66 Å and 4 In at 2.97 Å", "In1": "8 Cu at 2.66 Å and 4 Zn at 2.97 Å", "In2": "8 Cu at 2.72 Å and 4 Ti at 2.97 Å"}, "lowest_mixture_of_other_formulas": [{"formula": "Cu3Zn", "space_group": "Pm-3m", "share_of_atoms": 0.5, "formation_energy_eV_per_atom": -0.076, "structure_is_by_analogy": true}, {"formula": "Ti2In5", "space_group": "P4/mbm", "share_of_atoms": 0.328, "formation_energy_eV_per_atom": -0.251, "structure_is_from": "the Materials Project"}, {"formula": "Cu", "share_of_atoms": 0.094}, {"formula": "Ti2Cu2In", "space_group": "P4_2/mnm", "share_of_atoms": 0.078, "formation_energy_eV_per_atom": -0.223, "structure_is_by_analogy": true}], "energy_above_that_mixture_meV_per_atom": 72}, "structure": {"cell": {"a": 4.2, "c": 6.729}, "sites": [["Ti", "1a", 0, 0, 0], ["Cu", "4i", 0, 0.5, 0.2571], ["Zn", "1d", 0.5, 0.5, 0.5], ["In", "1b", 0, 0, 0.5], ["In", "1c", 0.5, 0.5, 0]], "relaxed_in": "r²SCAN", "before_relaxation": {"source": "a calculated one from the Open Quantum Materials Database", "space_group": "P4/mmm", "cell": {"a": 4.288, "c": 6.564}, "sites": [["Ti", "1a", 0, 0, 0], ["Cu", "4i", 0, 0.5, 0.2543], ["Zn", "1d", 0.5, 0.5, 0.5], ["In", "1b", 0, 0, 0.5], ["In", "1c", 0.5, 0.5, 0]]}}, "notes_on_the_results": {"notes": ["The formation energy is relative to ω-Ti (lower in r²SCAN than its usual form), fcc Cu, hcp Zn and tetragonal In.", "Only some starts reach its moments, and DFT often gives such a metal moments that the real one lacks, so this one's may not be real.", "Its electrons could fill whole bands, but these overlap the next by at least 1.43 eV."]}, "run_times": {"relaxation_and_ground_state": ["The learned potential PET-MAD, first guess at the structure, which DFT may not use (8 atoms): 11 s on 4 vCPUs (AMD EPYC).", "r²SCAN single point, 13 runs: from 7 s (8 atoms, 288 k-points, light settings) to 53 s (16 atoms, 144 k-points, spin-polarised, light settings) on 4 vCPUs (Intel Xeon), summing to 3.5 min.", "r²SCAN single point, 3 runs (16 atoms, spin-polarised): from 13 s (150 k-points, light settings) to 22 s (144 k-points, light settings) on 16 vCPUs (AMD EPYC), summing to 52 s.", "r²SCAN relaxation, 2 runs (8 atoms): 15 s (288 k-points, 6 steps) and 17 s (384 k-points, 5 steps) on 4 vCPUs (Intel Xeon).", "r²SCAN relaxation, 3 runs: from 11 s (8 atoms, 800 k-points, 5 steps) to 23 s (16 atoms, 200 k-points, spin-polarised, 4 steps) on 16 vCPUs (AMD EPYC), summing to 46 s.", "r²SCAN single point with band energies (16 atoms, 400 k-points, bands at 99 k-points, spin-polarised): 34 s on 16 vCPUs (AMD EPYC).", "Together these used 52 vCPU-minutes."]}}